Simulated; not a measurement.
{"title": "GaCH₃(g) → GaCH₃*, on AlN(10-10)", "sort": "adsorption of a growth species", "process": "epitaxy on AlN from the vapour, or its doping, pretreatment or contamination", "equation": "GaCH₃(g) → GaCH₃*", "surface": "AlN(10-10): the unreconstructed m-plane. It is clean. In the equation, * marks a group on the surface.", "molecules": ["monomethylgallium"], "series": [{"series": "adsorption of a growth species, as the crystal changes (reaction: GaCH₃(g) → GaCH₃*; face: (10-10); cover: none)", "what_changes": "the crystal", "here": "AlN"}, {"series": "adsorption of a growth species, as the face changes (reaction: GaCH₃(g) → GaCH₃*; crystal: AlN; cover: none)", "what_changes": "the face", "here": "(10-10)"}, {"series": "adsorption of a growth species, as the reaction changes (crystal: AlN; face: (10-10); cover: none)", "what_changes": "the reaction", "here": "GaCH₃(g) → GaCH₃*"}], "method": {"slab": "The slab has 6 atomic layers, and was built at the bulk's r²SCAN+rVV10 lattice constants. Its lowest two layers are held, as is the underside's ending of H. The top's reconstruction and cover were chosen, and weren't tested against others. For this record DFT relaxed all but the 48 held atoms of the slab's 112 (Al₄₈N₄₈H₁₆), in a periodic cell of 12.42 by 9.95 Å at 90° (1.23 nm²) that is 25 Å high.", "dft": "Plane-wave PAW DFT in our DFT code, with a cutoff of 510 eV (around which the plane waves fade out), a 2×2 mesh of k-points shifted from Γ by 0.5 and 0.5 of a step, Gaussian smearing of 0.02 eV and a dipole correction. Each gas is one molecule in a box, at the same cutoff. Structures were converged on r²SCAN+rVV10's own forces, to 0.03 eV/Å unless a doubt says otherwise, by our optimiser, in which a learned potential only chooses the next point. Each energy is then a single point with a search for lower electronic states, magnetic ones included. The values in HSE06-D3(BJ), rev-vdW-DF2, RPBE and ωB97M-V are such single points on r²SCAN+rVV10's structures, and not those methods' own minima or saddles. RPBE has no dispersion term, so can put a state that dispersion binds, as it does a large adsorbed molecule, far too high.", "search": "Where a state's sites or forms were searched, that was done with the potential PET-MAD (PET-MAD-S 1.6, learned from r²SCAN without spin), with D3(BJ) added. DFT relaxed the lowest few, and its lowest is given, passing over any that were seen to have split or swapped atoms. A lower form may exist."}, "known_errors": ["This sort of step hasn't been checked against measurements. Where 17 of our saddles' energies from the gas were set against experiments, mostly for small molecules on silicon and metals, r²SCAN+rVV10 was off by 0.38 eV on average (70% of their mean size), and too low in 16. On the same structures the error was 0.30 eV (55%) in rev-vdW-DF2, 0.28 eV (51%) in RPBE.", "On our structures, mostly of non-metals, VASP's single points repeated 133 of r²SCAN+rVV10's barriers to 0.008 eV on average (1% of their mean size), and 159 reaction energies to 0.012 eV (1%). A finer k-mesh moved such values by under 0.01 eV on average (under 1%), and by 0.17 eV at most.", "Energies are electronic ones, extrapolated to no smearing, with no zero-point, thermal or entropy terms and no spin–orbit coupling. They hold for this slab and coverage, and the slab's size wasn't varied for this case."], "values": [{"quantity": "adsorption energy", "definition": "The energy with the molecule in the lowest place that was found, less that of the surface and the molecule apart, so it's negative where it binds. No path from the gas was calculated.", "eV": {"r²SCAN+rVV10": -2.47, "HSE06-D3(BJ)": -2.54, "rev-vdW-DF2": -2.14, "RPBE": -1.68, "ωB97M-V": -2.26}, "agreement": "The slab's 4 methods with dispersion agree on the sign, and span 0.40 eV, or 16% of r²SCAN+rVV10's value. RPBE, without dispersion, has the same sign as r²SCAN+rVV10."}], "states": {"about": "All of these are r²SCAN+rVV10's, unless a key names another method. An atom's number is its place in the cell, and a bonded neighbour is any atom within about 1.3 times the sum of the covalent radii, which at a saddle can be a mere contact. A slab's gap and edges are those of the whole thin slab at its k-points, surface states and underside included, so they aren't the material's own. Those points omit Γ, so they can overstate even the slab's gap, and serve only to compare states. Where a molecule has no bound empty level, its LUMO is a state of its box. The dipole is the whole cell's, and is positive where its positive end is on top.", "each": [{"state": "the surface", "formula": "Al₄₈N₄₈H₁₆", "forms_relaxed_by_dft": 1, "gap_eV": {"r²SCAN+rVV10": 3.45, "HSE06-D3(BJ)": 4.18}, "band_edges_from_the_vacuum_eV": {"r²SCAN+rVV10": {"highest_filled": -5.82, "lowest_empty": -2.37}, "HSE06-D3(BJ)": {"highest_filled": -6.3, "lowest_empty": -2.12}}, "dipole_e_Å": 0.98}, {"state": "GaCH₃ in the gas", "formula": "GaCH₃", "bonded_neighbours_Å": {"Ga1": "C2 2.02", "C2": "H5 1.10, H3 1.10, H4 1.10, Ga1 2.02"}, "bader_charges_e": {"Ga1": 0.51, "C2": -0.47}, "homo_lumo_gap_eV": {"r²SCAN+rVV10": 3.1, "HSE06-D3(BJ)": 3.63}}, {"state": "GaCH₃ on the surface", "formula": "Al₄₈GaCH₁₉N₄₈", "forms_relaxed_by_dft": 3, "bonded_neighbours_Å": {"Ga113": "C114 1.97, N15 2.04, Al3 2.58", "C114": "H116 1.09, H117 1.09, H115 1.09, Ga113 1.97"}, "bader_charges_e": {"Ga113": 0.39, "C114": -0.41}, "gap_eV": {"r²SCAN+rVV10": 2.72, "HSE06-D3(BJ)": 3.34}, "band_edges_from_the_vacuum_eV": {"r²SCAN+rVV10": {"highest_filled": -5.15, "lowest_empty": -2.43}, "HSE06-D3(BJ)": {"highest_filled": -5.5, "lowest_empty": -2.16}}, "dipole_e_Å": 0.99, "positions_Å": "Al3 7.76 2.53 13.82; N15 7.76 -0.63 13.78; Ga113 7.76 0.53 15.45; C114 7.78 -0.68 17.00; H115 7.78 -1.74 16.71; H116 8.66 -0.50 17.62; H117 6.90 -0.51 17.63"}]}, "run_times": ["relaxations with the learned potential PET-MAD and D3(BJ) (117 atoms): 121 s on 8 vCPUs (AMD EPYC).", "r²SCAN+rVV10 relaxation in our DFT code, with the learned potential PET-MAD choosing the steps, 4 runs (112 to 117 atoms): 66 to 168 s each on 16 vCPUs (AMD EPYC, Intel Xeon).", "r²SCAN+rVV10 single point in our DFT code, with a search for lower electronic states, 4 runs (112 to 117 atoms): 95 to 204 s each on 16 vCPUs (AMD EPYC, Intel Xeon).", "rev-vdW-DF2 single point in our DFT code, with a search for lower electronic states, 2 runs (112 to 117 atoms): 62 to 74 s each on 16 vCPUs (AMD EPYC).", "RPBE single point in our DFT code, with a search for lower electronic states, 2 runs (112 to 117 atoms): 56 to 66 s each on 16 vCPUs (AMD EPYC).", "HSE06-D3(BJ) single point in our DFT code, with a search for lower electronic states, 2 runs (112 to 117 atoms): 21 to 24 s each on one H200.", "ωB97M-V single point in our DFT code, with a search for lower electronic states, 2 runs (112 to 117 atoms): 47 to 52 s each on one H200.", "r²SCAN+rVV10 relaxation of a molecule in our DFT code, with the learned potential PET-MAD choosing the steps (5 atoms): 16 s on 8 vCPUs (AMD EPYC).", "r²SCAN+rVV10 single point of a molecule in our DFT code, with a search for lower electronic states (5 atoms): 24 s on 8 vCPUs (AMD EPYC).", "rev-vdW-DF2 single point of a molecule in our DFT code, with a search for lower electronic states (5 atoms): 12 s on 8 vCPUs (AMD EPYC).", "RPBE single point of a molecule in our DFT code, with a search for lower electronic states (5 atoms): 10 s on 8 vCPUs (AMD EPYC).", "HSE06-D3(BJ) single point of a molecule in our DFT code, with a search for lower electronic states (5 atoms): 21 s on 8 vCPUs (AMD EPYC).", "ωB97M-V single point of a molecule in our DFT code, with a search for lower electronic states (5 atoms): 65 s on 8 vCPUs (AMD EPYC)."]}